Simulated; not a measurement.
{"formula": "CoZrF6", "space_group": "R-3", "property": "dielectric response", "method": {"name": "r²SCAN+U (U = 2.3 eV on Co) finite displacements for the vibrations and the Born charges, by forces and Berry phases, and HSE06 perturbation theory for the electronic permittivity, at 0 K, in its magnetic order and averaged over that order's domains", "program": "dft", "known_error": "In our tests of this method on magnetic insulators in which HSE06 gave a value, most of them with a U, the electronic permittivity was typically 5% from the measured one (12 crystals, whose mean errors reached 10%), and the static one typically 7% (15, many measured at room temperature, whose mean errors reached 21%)."}, "notes": ["Perturbation theory here doesn't take r²SCAN with spin, so the electronic permittivity is HSE06's, on the same structure.", "The indices and the reflectance, at normal incidence, hold well below the gap and above the vibrations, and the polarisability is by Clausius and Mossotti's relation. A single permittivity is a mean over directions, and the single index and the reflectance follow from the mean electronic permittivity. The principal indices are listed lowest first, and the birefringence is their spread.", "Tensors have x along a and y in the plane of a and b, and a Born tensor is that of the atom at its site's listed position, with a row for each direction of the field.", "The listed frequencies are harmonic, at Γ and transverse, with each degenerate set given once. Stability away from Γ wasn't calculated.", "The remaining notes are on the crystal's structure and ground state.", "In our tests on five chlorides and bromides, the gap in r²SCAN with a U was up to 1.5 eV too narrow. We have tested no fluoride, whose gap may be several eV too narrow.", "r²SCAN+U can choose the wrong magnetic order, or give one to a crystal that really has none."], "structure": {"cell": {"a": 5.481, "c": 13.91}, "sites": [["Co", "3a", 0, 0, 0], ["Zr", "3b", 0, 0, 0.5], ["F", "18f", -0.0029, 0.4075, 0.7498]], "relaxed_in": "r²SCAN+U (U = 2.3 eV on Co)", "starting_structure": "a measured one from the Crystallography Open Database"}, "values": {"static_permittivity": 6.13, "electronic_permittivity": 2.15, "ionic_permittivity": 3.98, "refractive_index": 1.47, "principal_refractive_indices": [1.466, 1.466, 1.471], "birefringence": 0.005, "reflectance_below_the_gap": 0.036, "electronic_polarisability_Å3_per_formula_unit": 8.01, "static_permittivity_tensor": [[5.75, 0, 0], [0, 5.75, 0], [0, 0, 6.9]], "electronic_permittivity_tensor": [[2.15, 0, 0], [0, 2.15, 0], [0, 0, 2.16]], "born_charges_e": [{"site": "Co", "mean": 2.45, "tensor": [[2.41, 0.24, 0], [-0.24, 2.41, 0], [0, 0, 2.54]]}, {"site": "Zr", "mean": 4.76, "tensor": [[4.75, -0.3, 0], [0.3, 4.75, 0], [0, 0, 4.79]]}, {"site": "F", "mean": -1.2, "tensor": [[-1.56, -0.39, 0.73], [-0.41, -0.83, 0.32], [0.75, 0.32, -1.22]]}], "infrared_active_frequencies_cm-1": [131, 158, 175, 187, 290, 303, 493, 500], "permittivity_that_each_adds": [0.15, 0.31, 0.82, 1.19, 0.01, 0.25, 0.44, 0.81], "other_optical_frequencies_cm-1": [81, 155, 239, 253, 470, 640], "highest_polar_longitudinal_frequency_cm-1": 644}, "ground_state": {"method": "r²SCAN+U", "program": "dft", "energy_above_hull_meV_per_atom": 21, "magnetic_order": "antiferromagnetic"}, "notes_on_the_results": {"notes": ["Of the 3.98 that the ions add to the mean permittivity, 1.19 comes from the vibration at 187 cm⁻¹ (kinetic energy 54% F, 24% Co and 23% Zr), 0.82 from that at 175 cm⁻¹ (76% F and 18% Zr) and 0.81 from that at 500 cm⁻¹ (82% F and 17% Zr). The lowest vibration that adds 0.1 or more is at 131 cm⁻¹ (98% F), and adds 0.15. The polar vibrations' mean frequency, weighted by what each adds and taken over inverse squares, is 211 cm⁻¹.", "The lowest optical vibration's kinetic energy is 100% F, and the highest one's 100% F.", "The structure's symmetry forbids piezoelectricity.", "For comparison, the crystal was relaxed again and calculated wholly in PBEsol, with a U of 3.32 eV on Co. Its volume there is 8.8% larger. That gives a mean electronic permittivity of 2.29 and a static one of 6.00, with the lowest vibration at 13 cm⁻¹. That relaxation, and any run in PBEsol with phonons or Berry phases, count in this record's times, but not in its values."]}, "run_times": {"this_property": ["r²SCAN+U finite-difference Γ-point phonons with their ground state (16 atoms, 48 k-points, spin-polarised): 35 min on 16 vCPUs (AMD EPYC).", "r²SCAN+U single point with Berry-phase polarisation, 25 runs (16 atoms, 60 k-points, spin-polarised): 39 to 82 s each on 16 vCPUs (AMD EPYC), summing to 29 min.", "HSE06 single point (16 atoms, 12 k-points, spin-polarised): 1.7 min on 16 vCPUs (AMD EPYC).", "HSE06 DFPT permittivity and Born charges with their ground state (16 atoms, 12 k-points, spin-polarised): 7.7 min on 16 vCPUs (AMD EPYC).", "PBEsol+U single point, 4 runs (16 atoms, spin-polarised): from 8 s (24 k-points, light settings) to 36 s (48 k-points) on 4 vCPUs (AMD EPYC), summing to 72 s.", "PBEsol+U search for the lowest filling of the orbitals, 2 runs (16 atoms, 12 k-points, spin-polarised, light settings): 4 s to 1.8 min each on 4 vCPUs (AMD EPYC).", "PBEsol+U relaxation, 3 runs (16 atoms, spin-polarised): from 8 s (32 k-points, 2 steps) to 34 s (48 k-points, 14 steps) on 16 vCPUs (AMD EPYC), summing to 68 s.", "PBEsol+U single point with band energies, 2 runs (16 atoms, 168 k-points, spin-polarised): 22 s (bands at 73 k-points) and 26 s (bands at 145 k-points) on 16 vCPUs (AMD EPYC).", "PBEsol+U DFPT Γ-point phonons, permittivity and Born charges with their ground state (16 atoms, 32 k-points, spin-polarised): 14 min on 16 vCPUs (AMD EPYC).", "Together these used 24 vCPU-hours."]}}